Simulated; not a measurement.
{"property": "binding of a point defect to a dislocation", "host": "AlAs", "host_structure": "zinc-blende", "dislocation": "30° Shockley partial", "burgers_vector": "1/6⟨112⟩, 2.32 Å long", "line": "⟨110⟩", "glide_plane": "{111}", "core": "As core", "form": "glide set, with its core atoms paired along the line", "defect": "As vacancy", "series": ["Substitutes for As, and its vacancy, at the 30° Shockley partial (As core) in AlAs, by defect", "As vacancy at the dislocations of AlAs, by dislocation"], "definition": "The defect's energy in the perfect crystal less that at its best place found at the core, each over the same cell without it, so that a positive value means attraction. The defect is defined by the atoms added and removed, and may take any shape. The main value has the Fermi level at the middle of each method's own gap, and on each side the charge that HSE06 makes stable there, among those found. The cores' own bands keep their filling.", "cell": "A periodic cell of 576 atoms, 16.1 Å long along the line, has two straight dislocations of opposite sign, joined by a ribbon of intrinsic stacking fault. Each lies 19 Å from the nearest other, and the cell was strained to cancel its mean stress, except along the line. The two cores are chemically unlike, and can carry opposite charges, which shifts each one's electrostatic potential. One dislocation takes the defect.", "method": "Plane-wave PAW DFT in our DFT code, at 0 K, with no vibrations or spin–orbit coupling. Every run has a cutoff of 330 eV (the middle of its fade, and below the program's default for many elements), with our DFT code's larger frozen core for As, and Gaussian smearing of 0.01 eV. r²SCAN relaxed the structures, at its own lattice. The values in HSE06 and a dielectric-dependent r²SCAN hybrid (12.1% exact exchange, which is 1/ε∞ in r²SCAN) are single points on those. Each supercell's energy follows our DFT code's search for lower electronic states, magnetic ones included. The reference is a perfect supercell of 576 atoms with the same length along the line. Forces are under 0.02 eV/Å, at the k-point (¼, ¼, ¼). Charged cells have Kumagai and Oba's correction, with r²SCAN's static permittivity (a mean of 10.3), and the two cells are aligned by the potential at the atoms farthest from the cores. A charge counts only where our own test finds its carriers bound to the defect, and not spread through the cell or along a core. A carrier that only a hybrid's own relaxation would trap is missed.", "search": "At the core the learned potential PET-MAD made 62 relaxations, from unlike sites and from random leaps. At each charge of the main search another learned potential relaxed 42 starts. In 108 more in all, a neighbour had filled the vacancy. DFT relaxed 32 structures: the lowest of those and some sites picked for their strain or bonding, and at other charges its own lowest and some with a bond opened. The perfect crystal was searched likewise, with 27 in DFT.", "known_errors": "This kind of calculation missed its small check against measurements. In Si, r²SCAN binds neutral O 44% and neutral B 90% more strongly than measured, and neutral Au 53% more weakly, though measurements average over sites. A weaker check of sites, mostly against images of nitride alloys, passed with 9 of 10: in eight cases in GaN, AlN and diamond (four from one experiment) r²SCAN puts the solute on the observed side of the core, as its size alone would, and in GaN it picks the dislocation that gathers more Al, but not the one that gathers more Mg. Binding energies in other hosts, and the charge levels, are unchecked. In 15 repeats, a cell with 1.8 times the atoms changed r²SCAN's binding by 0.025 eV (3%) on average, and by up to 0.08 eV (20%) for a charged dopant in GaAs. In 5, a longer line changed it by 0.016 eV (1%) on average. In 29 random cases, two searches from different seeds, one twice as wide and neither with exchanges of atoms, gave main values within 0.05 eV in 25. For a vacancy and an interstitial in SiC they differed by 0.6 and 0.7 eV (19 and 66%). In 6 cases the energy at some charge differed by over 0.1 eV, so the other charges and the levels are less sure. On 67 bindings in 14 semiconductors, r²SCAN in VASP differed by 0.024 eV (2%) on average, and at most by 0.18 eV (43%), for Cu in InP. That leaves out five in which VASP ended in another spin state, and those in which it gave no value. In 58 tests of r²SCAN, PBEsol and RPBE on small cells, these settings gave forces within 0.5% of those at 600 eV with the default cores.", "doubts": ["A charged defect's binding here includes the electrostatic potential of a charged line, which depends on the distance to the other core, and in a real crystal on its screening."], "charge": {"at_the_core": -1, "in_the_perfect_crystal": 1}, "binding_energy_eV": {"r²SCAN": 2.11, "HSE06": 1.91, "dielectric-dependent r²SCAN hybrid": 2.04}, "agreement": "All find attraction. They span 0.20 eV, or 10% of their mean size.", "by_charge": {"+3": {"r²SCAN at the core": "changes the other dislocation's bonds, probably by passing carriers to it", "r²SCAN in the perfect crystal": "4 Al at 3.05–3.06 Å from the defect's middle, 0.0 μB"}, "+2": {"r²SCAN at the core": "not calculated", "r²SCAN in the perfect crystal": "4 Al at 2.73–2.76 Å from the defect's middle, 1.0 μB"}, "+1": {"r²SCAN at the core": "1 Al + 1 As at 2.19–2.34 Å from the defect's middle, 0.0 μB", "r²SCAN in the perfect crystal": "4 Al at 2.38–2.41 Å from the defect's middle, 0.0 μB", "binding_eV": {"r²SCAN": 1.31, "HSE06": 1.3}}, "0": {"r²SCAN at the core": "3 Al + 1 As at 1.96–2.73 Å from the defect's middle, 1.0 μB", "r²SCAN in the perfect crystal": "4 Al at 2.18–2.22 Å from the defect's middle, 1.0 μB", "binding_eV": {"r²SCAN": 1.8}}, "−1": {"r²SCAN at the core": "3 Al + 1 As at 1.82–2.48 Å from the defect's middle, 0.0 μB", "r²SCAN in the perfect crystal": "4 Al at 2.09 Å from the defect's middle, 0.0 μB", "binding_eV": {"r²SCAN": 2.48, "HSE06": 2.35}}, "−2": {"r²SCAN at the core": "3 Al at 2.08–2.36 Å from the defect's middle, 1.0 μB, but not stable while the clean core is neutral, so the core itself may hold these carriers", "r²SCAN in the perfect crystal": "a central Al with 3 Al + 3 As at 2.66–2.94 Å, 1.0 μB, and metastable, as freeing carriers to a band gains 0.21 eV"}, "−3": {"r²SCAN at the core": "3 Al at 1.70–2.21 Å from the defect's middle, 0.0 μB, but not stable while the clean core is neutral, so the core itself may hold these carriers", "r²SCAN in the perfect crystal": "1 Al + 3 As at 1.52–2.27 Å from the defect's middle, 0.0 μB, and metastable, as freeing carriers to a band gains 0.30 eV"}}, "charge_levels": {"about": "Transitions between the charges that count, in eV above the perfect crystal's valence edge, so with no shallow, hydrogen-like ones. HSE06 has only the charges that r²SCAN makes stable, or nearly so, in or near its gap, at the core or in the crystal. The core's are given only within the window in which the clean core stays neutral, as judged by the clean array's bands and by opening a bond to trap two carriers.", "r²SCAN": {"crystal's_gap": 1.81, "in_the_perfect_crystal": {"+3/+1": 0.08, "+1/−1": 1.09}, "window": [0.69, 1.05], "at_the_core": "none found", "binding_eV_with_the_Fermi_level_at_the_window's_ends": [1.68, 2.4]}, "HSE06": {"crystal's_gap": 2.09, "in_the_perfect_crystal": {"+3/+1": 0.34, "+1/−1": 1.26}, "window": [0.68, 1.34], "at_the_core": {"+1/−1": 0.74}, "binding_eV_with_the_Fermi_level_at_the_window's_ends": [1.3, 2.35]}}, "by_place": {"about": "r²SCAN's binding at each unlike place that it relaxed, with the charge +1 there and in the perfect crystal.", "columns": ["x from the core's middle (Å)", "y", "the clean site's volume (% over the crystal's)", "nearest atoms", "binding (eV)"], "rows": [[-0.2, -0.9, 4.8, "1 Al + 1 As at 2.19–2.34 Å from the defect's middle", 1.31], [-0.2, -0.9, 5.5, "1 Al + 1 As at 2.19–2.34 Å from the defect's middle", 1.21], [9.7, 9.1, 0.0, "4 Al at 2.31–2.59 Å from the defect's middle", 0.0, "between the dislocations"]]}, "structures_in_r²SCAN": {"about": "Of the main states. Atoms are given in Å from the middle of the defect, with z along the line, and at the core y normal to {111}. The crystal's nearest neighbours are 2.46 Å apart.", "clean_core": {"period_ang": 8.03, "in_8.03_ang_of_line": {"rings_of_3_4_5_or_7_atoms": {"5": 3}, "atoms_without_their_four_usual_neighbours": {"As bonded to 3 Al and 1 As": 2}}, "shortest_and_longest_bonds_ang": {"Al–As": [2.41, 2.55], "As–As": [2.53, 2.53]}, "least_and_greatest_bond_angle_deg": [91, 125]}, "at_the_core": {"ang_from_the_core's_middle": 1.0, "side": "the extra half-plane's (compressed)", "clean_site's_Voronoi_volume_percent_over_the_crystal's": 4.8, "clean_site's_neighbours": {"Al": 3, "As": 1}, "electron's_potential_energy_at_the_clean_site_over_the_far_atoms'_eV": -0.79, "nearest_atoms": "3 Al + 1 As at 1.82–2.48 Å from the defect's middle", "ang_off_its_site": 0.01, "host_atoms_that_moved_over_0.3_bonds": 0, "moment_added_to_the_cell_muB": 0.0, "charge_correction_eV": 0.06, "atoms": ["Al -1.65 0.76 0.09", "Al 0.14 -1.89 -0.78", "Al 1.81 0.65 -1.15", "As -0.16 0.12 2.48", "As 3.27 0.14 0.81", "As 1.16 -3.10 1.15", "Al 2.07 0.97 2.78", "As -2.92 0.17 -2.24", "As -1.65 3.29 0.12", "As -2.15 -3.00 -0.51", "As -3.39 0.18 1.73", "Al -0.03 -2.24 3.13", "As 1.79 3.21 -1.54", "Al 0.66 4.18 0.39", "Al 3.44 -2.30 1.04", "As 1.13 -3.04 -2.80", "Al -2.07 1.00 3.68", "Al -3.41 -2.27 1.51"]}, "in_the_perfect_crystal": {"nearest_atoms": "4 Al at 2.38–2.41 Å from the defect's middle", "ang_off_its_site": 0.0, "host_atoms_that_moved_over_0.3_bonds": 0, "moment_added_to_the_cell_muB": 0.0, "charge_correction_eV": 0.08, "atoms": ["Al 0.00 -2.37 0.00", "Al 2.25 0.79 0.00", "Al -1.13 0.80 -1.97", "Al -1.13 0.80 1.97", "As 2.28 3.25 0.00", "As -2.30 -3.23 0.00", "As 1.15 -3.23 1.99", "As 3.43 -0.01 1.99", "As 1.15 -3.23 -1.99", "As 3.43 -0.01 -2.00", "As -1.14 3.25 -1.98", "As -3.44 -0.01 -1.98", "As -1.14 3.25 1.98", "As -3.45 -0.01 1.98", "As 0.01 -0.01 -3.99", "As 0.01 -0.01 3.99"]}}, "run_times": ["r²SCAN relaxation of the host alone in the dipole's cell, with a search for lower electronic states, in our DFT code (576 atoms): 28 s on one H100.", "a search of a defect's sites and shapes, with the learned potential PET-MAD, 2 runs (576 atoms): 192 to 357 s each on 16 vCPUs (AMD EPYC, Intel Xeon).", "r²SCAN relaxation of the defect in the dipole's cell, with a search for lower electronic states, in our DFT code, 32 runs (575 atoms): 30 to 142 s each on one H100.", "relaxations with a learned potential, and not DFT, 21 runs (575 atoms): 4 to 14 s each on one shared H100.", "HSE06 single point of the defect in the dipole's cell, with a search for lower electronic states, in our DFT code, 3 runs (575 atoms): 47 to 54 s each on one H100.", "HSE06 single point of the host alone in the dipole's cell, with a search for lower electronic states, in our DFT code (576 atoms): 48 s on one H100.", "r²SCAN relaxation of carriers that the clean core traps, in the dipole's cell, with a search for lower electronic states, in our DFT code, 2 runs (576 atoms): 32 to 42 s each on one H100.", "HSE06 single point of carriers that the clean core traps, in the dipole's cell, with a search for lower electronic states, in our DFT code (576 atoms): 60 s on one H100.", "dielectric-dependent r²SCAN hybrid single point of the defect in the dipole's cell, with a search for lower electronic states, in our DFT code (575 atoms): 68 s on one H100.", "dielectric-dependent r²SCAN hybrid single point of the host alone in the dipole's cell, with a search for lower electronic states, in our DFT code (576 atoms): 67 s on one H100.", "r²SCAN relaxation of the host alone in the perfect supercell, with a search for lower electronic states, in our DFT code (576 atoms): 24 s on one H100.", "r²SCAN relaxation of the defect in the perfect supercell, with a search for lower electronic states, in our DFT code, 27 runs (575 atoms): 25 to 90 s each on one H100.", "HSE06 single point of the defect in the perfect supercell, with a search for lower electronic states, in our DFT code, 7 runs (575 atoms): 46 to 59 s each on one H100.", "HSE06 single point of the host alone in the perfect supercell, with a search for lower electronic states, in our DFT code (576 atoms): 50 s on one H100.", "dielectric-dependent r²SCAN hybrid single point of the defect in the perfect supercell, with a search for lower electronic states, in our DFT code (575 atoms): 68 s on one H100.", "dielectric-dependent r²SCAN hybrid single point of the host alone in the perfect supercell, with a search for lower electronic states, in our DFT code (576 atoms): 72 s on one H100."]}